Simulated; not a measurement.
{"formula": "Ba2SeO5", "space_group": "I4mm", "property": "Bader charges", "method": {"name": "r²SCAN, with Bader's analysis of the density", "program": "our DFT code", "known_error": "In our tests on over 100 crystals, our DFT code's and VASP's mean charges of an element differed by 0.01 e in the median, and by about 0.3 e at most, in perchlorates, where our DFT code's match a calculation with all the electrons."}, "notes": ["A Bader charge is not an oxidation state: in a salt it's usually smaller, and in an alloy it also counts how the atoms share the space.", "Our own script averages the atoms' charges, and gives any maximum of the density on a bond between two like atoms of a non-metal or metalloid to those atoms.", "The remaining notes are on the crystal's structure and ground state.", "The gap in r²SCAN is typically 20 to 30% too narrow, by our tests."], "structure": {"cell": {"a": 5.99, "c": 7.648}, "sites": [["Ba", "4b", 0, 0.5, 0], ["Se", "2a", 0, 0, 0.2294], ["O", "2a", 0, 0, 0.0107], ["O", "8c", 0.2044, 0.2044, 0.2781]], "relaxed_in": "r²SCAN", "starting_structure": "a calculated one from the Alexandria database"}, "values": {"mean_charges_e": {"Ba": 1.63, "Se": 2.77, "O": -1.21}, "mean_basin_volumes_Å3": {"Ba": 24.5, "Se": 8.0, "O": 15.3}}, "ground_state": {"method": "r²SCAN", "program": "our DFT code", "energy_above_hull_meV_per_atom": 28, "magnetic_order": "none"}, "notes_on_the_results": {"notes": ["The basins leave out 3% of the cell, where the density is under 0.001 electrons per bohr³."]}, "run_times": {"this_property": ["Our DFT code, r²SCAN single point with Bader charges (8 atoms, 7×7×7 k-mesh): 11 s on 4 vCPUs (AMD EPYC)."]}}